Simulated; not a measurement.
{"formula": "NaSrScCl6", "space_group": "P-31c", "property": "relaxed structure and formation energy", "method": {"name": "r²SCAN+rVV10", "program": "dft"}, "notes": ["A learned potential took the relaxation's first steps, and DFT finished it. No distortion of lower symmetry was looked for, except any that an order of spins or orbitals brings, so the crystal may be unstable against one.", "The hull is built from a list of measured and predicted phases of these elements, in the same method. Most of those were relaxed by a learned potential and then loosely by DFT, which in a few left the potential's cell as it was.", "In our tests the cohesive energies of 22 transition metals missed by 0.4 eV per atom on average, and a compound carries its elements' errors in proportion.", "Our list of phases has no other structure of this formula, so none was compared.", "The gap of a halide in r²SCAN+rVV10 is typically 25 to 35% too narrow, by our tests."], "values": {"formation_energy_eV_per_atom": -2.54, "energy_above_hull_meV_per_atom": 32, "cohesive_energy_eV_per_atom": 4.23, "band_gap_eV": 4.28, "gap_is_direct": false, "least_direct_gap_eV": 4.37, "density_g_per_cm3": 2.53, "volume_Å3_per_atom": 26.81, "magnetic_order": "none", "dimensions_of_bonding": 3, "is_polar": false, "nearest_neighbours_Å": {"Sc–Cl": 2.49, "Na–Cl": 2.83, "Sr–Cl": 2.88}, "neighbours": {"Na": "6 Cl at 2.83 Å [NaCl₆ octahedron, angles 84 to 96°]", "Sr": "6 Cl at 2.88 Å [SrCl₆ octahedron, angles 77 to 97°]", "Sc": "6 Cl at 2.49 Å [ScCl₆ octahedron]", "Cl": "1 Sc at 2.49 Å, 1 Na at 2.83 Å and 1 Sr at 2.88 Å"}, "lowest_mixture_of_other_formulas": [{"formula": "Na3ScCl6", "space_group": "P2_1/c", "share_of_atoms": 0.37, "formation_energy_eV_per_atom": -2.299, "structure_is_from": "the Materials Project"}, {"formula": "SrCl2", "space_group": "Pnma", "share_of_atoms": 0.333, "formation_energy_eV_per_atom": -2.932, "structure_is_by_analogy": true}, {"formula": "ScCl3", "space_group": "R-3", "share_of_atoms": 0.296, "formation_energy_eV_per_atom": -2.51, "structure_is_from": "the Materials Project"}], "energy_above_that_mixture_meV_per_atom": 32}, "structure": {"cell": {"a": 6.937, "c": 11.582}, "sites": [["Na", "2b", 0, 0, 0], ["Sr", "2c", "1/3", "2/3", 0.25], ["Sc", "2d", "2/3", "1/3", 0.25], ["Cl", "12i", 0.0425, 0.3685, 0.6264]], "relaxed_in": "r²SCAN+rVV10", "before_relaxation": {"source": "a calculated one from the Alexandria database", "space_group": "P-31c", "cell": {"a": 7.042, "c": 12.086}, "sites": [["Na", "2b", 0, 0, 0], ["Sr", "2c", "1/3", "2/3", 0.25], ["Sc", "2d", "2/3", "1/3", 0.25], ["Cl", "12i", 0.0427, 0.3726, 0.6306]]}}, "notes_on_the_results": {"notes": ["Through its 6 Cl, Na shares corners with 6 Sr and 6 Sc. Through its 6 Cl, Sr shares edges with 3 Sc, and corners with 6 Na. Through its 6 Cl, Sc shares edges with 3 Sr, and corners with 6 Na.", "The formation energy is relative to bcc Na, fcc Sr (ferromagnetic in r²SCAN+rVV10, unlike the real metal; the moments lower that metal by about 8 meV per Sr atom), hcp Sc (ferromagnetic in r²SCAN+rVV10, unlike the real metal; the moments lower that metal by about 40 meV per Sc atom) and Cl₂ molecules.", "The SrCl₂ in the mixture lies 9 meV per atom below a measured form, which is in space group Fm-3m (COD 1541509).", "No moments survive from a start with parallel spins.", "The band gap is indirect, from Γ to M. The least direct gap lies at Γ."], "on_the_method": {"known_error": "On compounds with a large volume per atom in our tests, it missed measured formation enthalpies by 0.06 eV per atom and volumes by 1.7% on average. Its competing phases and elements may have used any of our builds. Put on one zero, their energies agreed within 0.13 meV per atom in nine of ten, but about one magnetic run in fifty ended in another state."}}, "run_times": {"relaxation_and_ground_state": ["The learned potential PET-MAD, first guess at the structure, which DFT may not use (18 atoms): 13 s on 4 vCPUs (AMD EPYC).", "r²SCAN+rVV10 single point, 2 runs (18 atoms): 13 s (81 k-points) and 22 s (32 k-points, spin-polarised) on 4 vCPUs (Intel Xeon).", "r²SCAN+rVV10 relaxation (18 atoms, 32 k-points, 5 steps): 8 s on 16 vCPUs (Intel Xeon).", "r²SCAN+rVV10 single point with band energies, 2 runs (18 atoms, 32 k-points): 7 s (bands at 16 k-points) and 10 s (bands at 25 k-points) on 16 vCPUs (Intel Xeon).", "Together these used 9.9 vCPU-minutes."]}}